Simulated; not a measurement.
{"film": "amorphous In–Zn oxide (In:Zn = 2:1)", "defect": "one added H", "series": "Added H atoms in amorphous In–Zn oxide (In:Zn = 2:1), from site to site", "method": "Plane-wave PAW DFT in our DFT code, at the one k-point (¼, ¼, ¼) and at the film's own fixed lattice. r²SCAN found the structures, with the middle of a smooth cutoff at 330 eV in the searches and then at 540 eV. HSE06, DD-PBE0 and HISS are single points at those structures, at 510 eV. DD-PBE0 has 1/ε∞ = 0.246 of exact exchange, by the film's calculated ε∞, and HISS is a double range-separated hybrid. An even number of electrons was relaxed without spin, and then tested for a lower magnetic state in r²SCAN, but in the hybrids only at saddles with a narrow gap. \"HSE06, relaxed\" is no single point, but has each structure converged again in HSE06. At each charge DFT relaxed starting structures about the site, and for a full shell that stayed there a learned potential proposed more. The lowest form at the site was taken, which needn't be the lowest in the cell. Where hops were searched, it then settled, step by step, into any lower minimum that it reaches with its electrons kept, either over less than 0.2 eV or, if that minimum is no hop away, by a way no higher than its lowest hop. Values are for the settled form unless they say otherwise. H was searched throughout one sphere, of radius 3.5 Å about an O, so its forms lie at different places. At +1 it's a hydroxyl. At −1 it was searched as H⁻ on metal, and separately as a hydroxyl beside two electrons that metals trap within 4.2 Å of the H, and a level takes the lower of those in each method unless it says otherwise. That second search mostly began by drawing two metals together as the O between them made way. It had no learned potential, hops or settling, so how fast its form arises is unknown, and charge 0 wasn't started from it. A hop moves an O or H by over 1.5 Å to another site, or changes what an H is bonded to. It keeps any trapped electrons at every minimum and saddle on its way, and in r²SCAN has a barrier back of at least 0.15 eV. Its barrier is r²SCAN's highest saddle over the start, with no zero-point energy or correction for images. Where it has several, those within 0.1 eV of that one were tested too, and some lower ones, as where its prefactor is large. Its rate adds the waiting time over any of them that lengthens the wait by a quarter or more in some method. An untested one may still be the slowest. A rate is along that one way, and counts no time in any minimum but the start. A hop's end may fall further. A single hop may be undone, so these aren't the activation energies of diffusion. Climbing-image nudged elastic bands (NEBs) ran towards the likeliest neighbouring minima. A saddle was sought at each hump, and any that converged was relaxed down both sides, until saddles, or NEBs with no hump, joined the two ends, or a few rounds had run. The lowest hops found are given, with each sort of end in turn. Rates are from harmonic transition-state theory with quantum modes and no thermal expansion, times Skodje and Truhlar's tunnelling factor for a parabolic barrier. A prefactor is one saddle's rate divided by exp(−barrier/kT), so it includes the zero-point energy, which the barrier leaves out. Every method's rate has r²SCAN's prefactor, in which any other mode within 15 cm⁻¹ of zero counts as 15. The modes are the whole cell's, at the lower cutoff. Structures and charges are r²SCAN's. In, Ga and Zn count as bonded to O within 2.65, 2.35 and 2.5 Å, and to H within 2.45, 2.2 and 2.25. A bond to O is broken or made if it passes that by 0.15 Å on both sides. Coordinates are in Å from the O, the vacant site, the H or the middle of two H.", "film's_making": "The film is modelled by 8 cubic, periodic and stoichiometric cells of 168 atoms, with no surface and no hydrogen of their own. A learned potential cooled each from a melt, at 30 K/ps from 1,900 to 700 K, at no pressure. Most compositions were cooled more slowly, but those like this one then tend to crystallise. r²SCAN relaxed the cells to zero pressure, though a cube keeps a shear stress of about 1 GPa, and aged them: it put a vacancy (neutral, and +2) or a proton at each O, or a hydride beside each metal atom, relaxed, undid that and relaxed again, and kept any form that was over 0.04 eV lower with no O–O or metal–metal bond. A wider search can still find lower ones. A sputtered or ALD film isn't made so, and its structure may differ.", "known_errors": "At 34 sites r²SCAN's search was repeated with twice the effort and another seed. Of their 50 lowest barriers, 37 stayed within 0.05 eV. The rest moved by a median of 24%, and three several-fold, mostly as the defect began in another form. At the full cutoff and with opposite finite differences, 12 hops' r²SCAN prefactors moved by 0.08 of a decade (root mean square; 20%), but the harmonic approximation itself wasn't tested. Converged again in cells eight times as large, in r²SCAN at the lower cutoff, 61 barriers moved by 0.10 eV (root mean square; 12% of their mean), and most where the defect rearranges the film widely. Nine more had saddles whose filled level lay over r²SCAN's conduction edge or within 0.3 eV of it, and at least four of those ionised. Even with their electrons kept at the defect, the nine fell by 25% on average (17% in HSE06 at those structures), and two by over 75%. At the same structures, 31 r²SCAN barriers differed in VASP by 0.05 eV (root mean square; 6%). Against the RPA at the same structures, 36 barriers of defects with H were on average 12% lower in r²SCAN, and 7 to 8% in HSE06 and DD-PBE0, while HISS's scattered by 12%. For 24 of bare vacancies, the root mean square difference was 5% in HSE06 and DD-PBE0, 10% in r²SCAN and 14% in HISS. ", "lab_check": "We found no measurement of single hops in a film, or of H⁻'s, so only H⁺'s long-range diffusion was tested. For H⁺ in crystalline In₂O₃, HSE06's diffusivity at 450 °C was 6 times the measured one, within our bar of 30 times, but its activation energy was 44% (0.21 eV) too high, which misses our bar of 25%. In amorphous InGaZnO₄, HSE06's diffusivity (a geometric mean of eight cells) was off from four measured ones by a factor of 12 (from the logarithms' root mean square), within the bar of 30, being about 12 times too low at 100 °C and 19 times too high at 400. Its activation energy was 54% (0.44 eV) over the slope through those four, which misses the bar of 25%, and the other methods' were 46 to 68% over. The search was widened after the first comparison, in which HSE06 had a factor of 14 and 61%. The four are from one study, by way of a later paper's figure, of films rich in H whose ratio we took to be 1:1:1, and don't lie on one line: deuterium's slope up to 200 °C is 0.89 eV, and H's from 300 °C is 1.29. In crystalline ZnO, where we set no bar as measured slopes disagree, HSE06's diffusivity at 300 °C was about 85 times two measured ones, which traps may lower. Models of films' anneals and transistors' drift that were built on like calculations have missed their tests against measurements.", "cell": {"atoms": "In48 Zn24 O96", "side_Å": 13.08, "film's_density_g/cm³": 6.48}, "site": "cell 8, site 97, an O that was chosen at random, apart from its cell's others", "charges": [{"charge": "+1", "start": {"hydrogen_is": "a hydroxyl", "hydrogen": [{"nearest_O_Å": 1.006, "next_O_Å": 1.65, "between_those_O_Å": 2.66, "nearest_O's_metals": "Zn at 1.99 Å (4 O), Zn at 2.13 Å (4 O), In at 2.22 Å (5 O)", "Bader_charge_e": 0.62}]}, "search": "31 relaxations at neighbouring places, 23 NEBs and 29 saddles", "hops": [{"hop": "the proton moves to another O", "saddles_on_the_way": 1, "H_moves_Å": [0.57], "film's_change": {"furthest_move": "In by 1.71 Å", "move_over_0.5_Å": "1 In, 2 O and 1 Zn", "bonds_broken": "1 In–O and 2 Zn–O", "bonds_made": "3 In–O and 2 Zn–O"}, "saddle": {"its_unstable_mode_moves_most": "In", "hydrogen": [{"nearest_O_Å": 0.979, "next_O_Å": 2.13, "between_those_O_Å": 3.11, "nearest_O's_metals": "In at 2.17 Å (6 O), In at 2.20 Å (5 O), In at 2.36 Å (5 O)", "Bader_charge_e": 0.6}], "moving_O's_metals": "Zn at 1.95 Å (4 O), Zn at 1.98 Å (4 O), Zn at 1.98 Å (5 O)", "atoms_within_3.5_Å_of_the_moving_O_xyz": "O 0.00 0.00 0.00; Zn 1.47 0.55 -1.16; Zn -1.67 -0.37 -0.99; Zn -0.78 0.37 1.79; Zn -0.98 2.29 -0.46; In 1.17 -2.16 1.15; O -2.36 1.46 0.69; O -0.83 -1.83 -2.09; O 0.34 -1.19 2.71; O 0.44 1.66 2.53; O 2.70 1.53 -0.03; O -2.76 -1.65 0.18; O 2.33 -0.91 -2.05; O -1.45 2.08 -2.34", "imaginary_wavenumber_cm⁻¹": 143}, "end": {"hydrogen_is": "a hydroxyl", "hydrogen": [{"nearest_O_Å": 0.99, "next_O_Å": 1.83, "between_those_O_Å": 2.82, "nearest_O's_metals": "In at 2.16 Å (6 O), In at 2.17 Å (5 O), In at 2.33 Å (5 O)", "Bader_charge_e": 0.62}]}, "end_over_the_start_eV": {"r²SCAN": 0.09, "HSE06": 0.01, "DD-PBE0": 0.01, "HISS": -0.18, "HSE06, relaxed": 0.02}, "barrier_eV": {"r²SCAN": 0.87, "HSE06": 0.95, "DD-PBE0": 0.95, "HISS": 0.94, "HSE06, relaxed": 0.94}, "barrier's_range_across_methods": {"eV": 0.08, "percent_of_their_mean": 8}, "zero-point_change_eV": 0.0, "rates": {"100 °C": {"prefactor_THz": 56.0, "log10_of_the_rate_per_second": {"r²SCAN": 2.0, "HSE06": 0.9, "DD-PBE0": 0.9, "HISS": 1.0, "HSE06, relaxed": 1.0}, "range_in_decades": 1.0, "H's_rate_over_D's": 0.9}, "250 °C": {"prefactor_THz": 66.0, "log10_of_the_rate_per_second": {"r²SCAN": 5.4, "HSE06": 4.7, "DD-PBE0": 4.7, "HISS": 4.7, "HSE06, relaxed": 4.8}, "range_in_decades": 0.7, "H's_rate_over_D's": 0.9}, "400 °C": {"prefactor_THz": 73.0, "log10_of_the_rate_per_second": {"r²SCAN": 7.3, "HSE06": 6.7, "DD-PBE0": 6.8, "HISS": 6.8, "HSE06, relaxed": 6.8}, "range_in_decades": 0.6, "H's_rate_over_D's": 0.9}}}], "notes": ["The search ended while the defect was still finding lower forms, so few of this one's hops were tried."]}, {"charge": "−1", "start": {"hydrogen_is": "H on metal", "hydrogen": [{"nearest_O_Å": 2.673, "its_metals": "Zn at 1.59 Å (4 O), Zn at 2.25 Å (5 O)", "Bader_charge_e": -0.43}]}, "search": "22 relaxations at neighbouring places, 13 NEBs and 20 saddles", "ionising": "It can give electrons to the conduction band, as it becomes a hydroxyl. In r²SCAN the lowest such way found has its top 1.18 eV over the start. That is only an upper bound, and has no rate, since the band lies well over its true edge at this k-point. That way is lower than any hop that was found at this charge, so in r²SCAN it would probably ionise first.", "hops": [{"hop": "H moves among the metals", "saddles_on_the_way": 2, "H_moves_Å": [4.57], "film's_change": {"furthest_move": "In by 1.19 Å", "move_over_0.5_Å": "2 In and 1 O", "bonds_broken": "3 In–O", "bonds_made": "1 In–O and 1 Zn–O"}, "saddle": {"its_unstable_mode_moves_most": "H", "hydrogen": [{"nearest_O_Å": 2.23, "its_metals": "Zn at 1.81 Å (4 O), Zn at 1.83 Å (4 O), In at 2.03 Å (5 O)", "Bader_charge_e": -0.44}], "atoms_within_3.5_Å_of_the_moving_H_xyz": "H 0.00 0.00 0.00; Zn 0.51 -1.66 -0.52; Zn 0.46 1.30 -1.20; In -1.35 0.30 1.48; O -0.46 2.09 0.61; O -0.77 -1.89 1.06; O 1.16 -0.39 -2.02; In -2.28 -2.16 -0.35; O -3.15 -0.44 0.44; O -0.82 -2.53 -1.84; Zn 0.93 2.63 1.84; O -0.95 2.36 -2.22; Zn 2.98 -0.79 -1.45; O 2.11 -2.69 -0.18", "imaginary_wavenumber_cm⁻¹": 322}, "end": {"hydrogen_is": "H on metal", "hydrogen": [{"nearest_O_Å": 2.531, "its_metals": "In at 1.76 Å (4 O), Zn at 2.11 Å (4 O)", "Bader_charge_e": -0.4}]}, "end_over_the_start_eV": {"r²SCAN": 0.19, "HSE06": 0.1, "DD-PBE0": 0.1, "HISS": 0.04, "HSE06, relaxed": 0.09}, "barrier_eV": {"r²SCAN": 1.34, "HSE06": 1.36, "DD-PBE0": 1.37, "HISS": 1.45, "HSE06, relaxed": 1.34}, "barrier's_range_across_methods": {"eV": 0.11, "percent_of_their_mean": 8}, "zero-point_change_eV": 0.0, "rates": {"100 °C": {"prefactor_THz": 1.3, "log10_of_the_rate_per_second": {"HSE06": -6.2, "DD-PBE0": -6.4, "HISS": -7.5, "HSE06, relaxed": -6.1}, "range_in_decades": 1.4, "H's_rate_over_D's": 1.4}, "250 °C": {"prefactor_THz": 1.3, "log10_of_the_rate_per_second": {"HSE06": -1.0, "DD-PBE0": -1.1, "HISS": -1.9, "HSE06, relaxed": -0.9}, "range_in_decades": 1.0, "H's_rate_over_D's": 1.4}, "400 °C": {"prefactor_THz": 1.2, "log10_of_the_rate_per_second": {"HSE06": 1.9, "DD-PBE0": 1.9, "HISS": 1.2, "HSE06, relaxed": 2.0}, "range_in_decades": 0.8, "H's_rate_over_D's": 1.4}}, "notes": ["At the saddle, in r²SCAN, the highest filled level lies over the conduction edge or within 0.3 eV of it, so in a larger cell the band may take its electrons."]}, {"hop": "H moves among the metals", "saddles_on_the_way": 2, "H_moves_Å": [4.0], "film's_change": {"furthest_move": "In by 1.33 Å", "move_over_0.5_Å": "1 In and 2 O", "bonds_broken": "3 In–O", "bonds_made": "1 In–O and 1 Zn–O"}, "saddle": {"its_unstable_mode_moves_most": "H", "hydrogen": [{"nearest_O_Å": 2.123, "its_metals": "Zn at 1.64 Å (4 O), In at 2.03 Å (5 O), In at 2.23 Å (5 O)", "Bader_charge_e": -0.45}], "atoms_within_3.5_Å_of_the_moving_H_xyz": "H 0.00 0.00 0.00; Zn 0.56 1.32 -0.79; In -1.57 -0.98 -0.83; O -0.98 -1.43 1.23; In 1.09 -1.19 1.55; O 2.19 0.53 0.59; O -0.76 0.54 -2.20; O -0.39 2.61 0.35; In -1.73 1.35 1.54; O -2.99 0.21 0.26; O 1.71 -2.79 0.43; Zn 3.22 -0.25 -0.92; O 2.04 2.13 -1.69; O -0.94 -2.94 -1.57", "imaginary_wavenumber_cm⁻¹": 355}, "end": {"hydrogen_is": "H on metal", "hydrogen": [{"nearest_O_Å": 2.216, "its_metals": "In at 1.78 Å (5 O), Zn at 1.93 Å (4 O), In at 2.38 Å (6 O)", "Bader_charge_e": -0.42}]}, "end_over_the_start_eV": {"r²SCAN": 1.03, "HSE06": 0.88, "DD-PBE0": 0.89, "HISS": 0.78}, "barrier_eV": {"r²SCAN": 1.48, "HSE06": 1.42, "DD-PBE0": 1.43, "HISS": 1.42, "HSE06, relaxed": 1.41}, "barrier's_range_across_methods": {"eV": 0.07, "percent_of_their_mean": 5}, "zero-point_change_eV": 0.05, "rates": {"100 °C": {"prefactor_THz": 0.45, "log10_of_the_rate_per_second": {"HSE06": -7.6, "DD-PBE0": -7.7, "HISS": -7.6, "HSE06, relaxed": -7.4}, "range_in_decades": 0.3, "H's_rate_over_D's": 1.2}, "250 °C": {"prefactor_THz": 0.58, "log10_of_the_rate_per_second": {"HSE06": -2.0, "DD-PBE0": -2.1, "HISS": -2.0, "HSE06, relaxed": -1.8}, "range_in_decades": 0.2, "H's_rate_over_D's": 1.2}, "400 °C": {"prefactor_THz": 0.65, "log10_of_the_rate_per_second": {"HSE06": 1.2, "DD-PBE0": 1.1, "HISS": 1.2, "HSE06, relaxed": 1.3}, "range_in_decades": 0.2, "H's_rate_over_D's": 1.2}}, "notes": ["At the saddle, in r²SCAN, the highest filled level lies over the conduction edge or within 0.3 eV of it, so in a larger cell the band may take its electrons.", "At the end, in r²SCAN, the highest filled level lies over the conduction edge or within 0.3 eV of it, so in a larger cell the band may take its electrons.", "At the end, relaxing in HSE06 led to another structure, with a move of 0.5 Å, so that has no value."]}]}], "note_on_the_runs": "A run of rough relaxations has up to four, with the time of all and the steps of the longest.", "run_times": ["rough r²SCAN relaxations of a search, in our DFT code, 10 runs (169 atoms): 201 to 633 s each on 4 vCPUs (AMD EPYC).", "rough r²SCAN bands, with their saddles and descents, in our DFT code, 36 runs (169 atoms): 148 to 1,348 s each on 8 vCPUs (AMD EPYC, Intel Xeon).", "r²SCAN saddle search and single point, in our DFT code, 4 runs (169 atoms): 236 to 380 s each on 8 vCPUs (AMD EPYC, Intel Xeon).", "single points in HSE06, DD-PBE0, HISS, with the search for lower states, in our DFT code, 3 runs (169 atoms): 47 to 53 s each on one H100.", "HSE06 saddle search and single point, in our DFT code (169 atoms): 35 s on one H100.", "r²SCAN relaxation and single point, in our DFT code, 3 runs (169 atoms): 193 to 282 s each on 8 vCPUs (AMD EPYC, Intel Xeon).", "HSE06 relaxation and single point, in our DFT code, 2 runs (169 atoms): 22 to 24 s each on one H100.", "the whole cell's rough r²SCAN force constants, by finite differences, in our DFT code, 3 runs (169 atoms): 212 to 239 s each on one H100.", "rough r²SCAN relaxations of a search, in our DFT code, 6 runs (169 atoms): 98 to 447 s each on 8 vCPUs (AMD EPYC, Intel Xeon).", "single points in HSE06, DD-PBE0, HISS, with the search for lower states, in our DFT code, 3 runs (169 atoms): 45 to 131 s each on one H200.", "HSE06 saddle search and single point, in our DFT code, 2 runs (169 atoms): 30 to 34 s each on one H200.", "HSE06 relaxation and single point, in our DFT code (169 atoms): 22 s on one H200.", "the whole cell's rough r²SCAN force constants, by finite differences, in our DFT code, 3 runs (169 atoms): 182 to 190 s each on one H200.", "single points in r²SCAN, HSE06, DD-PBE0, HISS, with the search for lower states, in our DFT code, 2 runs (169 atoms): 40 to 45 s each on one H100."]}